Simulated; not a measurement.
{"material": "amorphous Tm₀.₈Nb₀.₂O₁.₇ on InP", "family": "amorphous insulators on silicon, germanium and other cubic channels", "design": {"channel": "InP", "host": "Tm", "guest": "Nb", "share": 0.2, "nitrogen": 0}, "what": "one periodic stack of amorphous Tm₀.₈Nb₀.₂O₁.₇ and InP(001), with two interfaces", "formula": "In48Nb10Tm40O97P40", "method": "A stack is periodic, with two abrupt interfaces on InP(001), and has no native oxide, interlayer, hydrogen or fixed charge. Both of the channel's faces end in In. The insulator has just enough extra anions to take the electrons of the faces' cut bonds. The insulator was melted and quenched between the faces by the learned potential PET-MAD, with every mass set to 25 u, under restraints that keep the channel whole, its back bonds free of anions, the anions apart and the film unpolarised. Then r²SCAN relaxed it for up to about eight steps at one k-point, with the channel's inner planes held, and lined up the two sides by the potentials at their atoms. The insulator's edges are medians over 6 cells of the glass alone, which PET-MAD quenched and r²SCAN relaxed. They are from PBE0 with 1/ε∞ of exact exchange, in one snapshot of PET-MAD's zero-point and 300 K vibrations. The channel's edges are HSE06's at r²SCAN's lattice, with the valence edge raised as spin–orbit coupling raises r²SCAN's. The code is our DFT code, but for the channel's lattice and spin–orbit shift and the glass's ε∞, which are VASP's.", "check_against_measurements": {"summary": "This method failed its check, against internal photoemission from one group on 12 channels and photoemission from seven groups on silicon. Between channels, a change in the insulator's conduction edge over the channel's valence edge was 0.68 eV off (root mean square), where 0.5 was allowed and predicting no change gives 0.70. A change of insulator was 0.69 eV off for electrons, against 0.64, and 0.87 for holes, against 0.92. Without silica, both were about twice as far off as predicting no change. Against internal photoemission, the conduction edges of insulators other than silica lay 0.5 eV too low on silicon, on average, and 0.5 eV too high on germanium. Barriers for holes were 0.7 eV too high on average, and Al₂O₃'s and HfO₂'s on silicon 0.9 to 2.3 eV too high. Nine of the alloy channels weren't compared, SiGe among them. The channel's gap, which the barrier for electrons subtracts, is unchecked, as are the density, the permittivity and the bonds.", "properties": {}}, "known_limit": "Where our DFT code holds a lanthanide's 4f shell in the core, it uses pslibrary's PAW files with an added f projector. That projector was set by agreement with VASP, so a repeat in VASP isn't wholly independent.", "caveats": ["The potential feels no long-range field, and it sets where the ions near the interface end up, and so the interface's dipole. Melting eight pairs again in r²SCAN moved their mean barriers by up to 0.7 eV, and the standard errors leave that out.", "A stack has a gap if r²SCAN gives it over 0.3 eV at its one k-point. The others are averaged in, and the mean is unsound if they are the majority.", "The learned potential treated Tm as Lu. DFT has Tm with its 4f shell in the core, so the edges leave out any 4f levels.", "By our own rule, a cell is partly crystallised if its cations' strongest Bragg peak is over half a perfect crystal's. Glassy ones have 0.15 to 0.4 of it, and some lie between.", "The hybrid's gaps of these glasses can miss those of real films by about 2 eV either way. Silica's is 9.9 eV against a measured 8.9 (Afanas'ev and Stesmans, 2000)."], "this_stack": {"electron_barrier_ev": 2.433, "hole_barrier_ev": 1.551, "r2scan_gap_at_one_k_point_ev": 1.691}, "mean_of_all_stacks": {"electron_barrier_ev": 2.134, "hole_barrier_ev": 1.851, "percent_with_a_gap": 100.0}, "partly_crystallised": false, "strongest_bragg_peak_of_the_cations": 0.296, "mean_atom_of_the_channel_faces": {"bonds_to_insulator_anions": 2.312, "bonds_to_insulator_cations": 0.125, "bonds_along_the_face": 0.0, "share_with_under_four_bonds": 0.0}, "largest_force_left_ev_angstrom": 0.095, "quench_ps": 13.8, "structure_from_learned_potential": {"lattice_angstrom": [[11.81, 0.0, 0.0], [0.0, 11.81, 0.0], [0.0, 0.0, 31.374]], "sites_fractional": [["In", 0.9966, 0.0009, 0.478], ["In", 0.2562, 0.2251, 0.4705], ["In", 0.0116, 0.4978, 0.4717], ["In", 0.2295, 0.7566, 0.4737], ["In", 0.4729, 0.9515, 0.4708], ["In", 0.7751, 0.2828, 0.4735], ["In", 0.532, 0.542, 0.4772], ["In", 0.753, 0.7616, 0.4594], ["P", 0.1376, 0.3694, 0.4259], ["P", 0.3863, 0.1124, 0.4249], ["P", 0.1161, 0.8814, 0.4231], ["P", 0.3733, 0.6306, 0.4296], ["P", 0.6248, 0.3884, 0.4275], ["P", 0.8737, 0.1317, 0.4263], ["P", 0.6173, 0.8744, 0.4164], ["P", 0.8838, 0.6192, 0.4236], ["In", 0.0013, 0.2509, 0.3776], ["In", 0.2495, 0.9991, 0.3767], ["In", 0.0018, 0.7508, 0.3759], ["In", 0.2545, 0.5024, 0.3783], ["In", 0.5051, 0.2536, 0.3786], ["In", 0.7524, 0.0071, 0.3765], ["In", 0.4929, 0.743, 0.3747], ["In", 0.7504, 0.4999, 0.3763], ["P", 0.125, 0.125, 0.3294], ["P", 0.375, 0.375, 0.3294], ["P", 0.125, 0.625, 0.3294], ["P", 0.375, 0.875, 0.3294], ["P", 0.625, 0.125, 0.3294], ["P", 0.875, 0.375, 0.3294], ["P", 0.625, 0.625, 0.3294], ["P", 0.875, 0.875, 0.3294], ["In", 0.0, 0.0, 0.2823], ["In", 0.25, 0.25, 0.2823], ["In", 0.0, 0.5, 0.2823], ["In", 0.25, 0.75, 0.2823], ["In", 0.5, 0.0, 0.2823], ["In", 0.75, 0.25, 0.2823], ["In", 0.5, 0.5, 0.2823], ["In", 0.75, 0.75, 0.2823], ["P", 0.125, 0.375, 0.2353], ["P", 0.375, 0.125, 0.2353], ["P", 0.125, 0.875, 0.2353], ["P", 0.375, 0.625, 0.2353], ["P", 0.625, 0.375, 0.2353], ["P", 0.875, 0.125, 0.2353], ["P", 0.625, 0.875, 0.2353], ["P", 0.875, 0.625, 0.2353], ["In", 0.0, 0.25, 0.1882], ["In", 0.25, 0.0, 0.1882], ["In", 0.0, 0.75, 0.1882], ["In", 0.25, 0.5, 0.1882], ["In", 0.5, 0.25, 0.1882], ["In", 0.75, 0.0, 0.1882], ["In", 0.5, 0.75, 0.1882], ["In", 0.75, 0.5, 0.1882], ["P", 0.125, 0.125, 0.1412], ["P", 0.375, 0.375, 0.1412], ["P", 0.125, 0.625, 0.1412], ["P", 0.375, 0.875, 0.1412], ["P", 0.625, 0.125, 0.1412], ["P", 0.875, 0.375, 0.1412], ["P", 0.625, 0.625, 0.1412], ["P", 0.875, 0.875, 0.1412], ["In", 0.9965, 0.0074, 0.0949], ["In", 0.2536, 0.2482, 0.0898], ["In", 0.0023, 0.4989, 0.094], ["In", 0.2428, 0.7582, 0.0937], ["In", 0.4918, 0.0057, 0.0933], ["In", 0.7486, 0.2506, 0.0944], ["In", 0.4984, 0.4934, 0.0933], ["In", 0.7443, 0.7567, 0.0966], ["P", 0.1248, 0.3761, 0.0414], ["P", 0.3828, 0.126, 0.0366], ["P", 0.117, 0.8893, 0.0462], ["P", 0.3655, 0.6215, 0.0497], ["P", 0.6175, 0.3582, 0.0441], ["P", 0.8799, 0.1352, 0.0455], ["P", 0.6155, 0.8743, 0.0484], ["P", 0.8755, 0.6367, 0.053], ["In", 0.9711, 0.2858, 0.9949], ["In", 0.255, 0.987, 0.9946], ["In", 0.992, 0.7587, 0.0024], ["In", 0.2192, 0.5385, 0.9998], ["In", 0.5526, 0.206, 0.9862], ["In", 0.7493, 0.9981, 0.0073], ["In", 0.5128, 0.7211, 0.0066], ["In", 0.7434, 0.511, 0.014], ["O", 0.6634, 0.1544, 0.8615], ["O", 0.6013, 0.9436, 0.5157], ["Tm", 0.0757, 0.6728, 0.7247], ["Tm", 0.5702, 0.1453, 0.6403], ["Tm", 0.0141, 0.5274, 0.8211], ["O", 0.69, 0.3266, 0.528], ["O", 0.075, 0.6983, 0.8432], ["Nb", 0.2175, 0.9694, 0.5572], ["O", 0.0818, 0.5671, 0.6585], ["Tm", 0.7645, 0.9801, 0.5452], ["O", 0.2974, 0.8238, 0.9769], ["O", 0.7748, 0.1226, 0.7595], ["O", 0.2419, 0.0936, 0.7937], ["Tm", 0.9009, 0.6552, 0.6324], ["O", 0.2176, 0.4694, 0.847], ["O", 0.6144, 0.5047, 0.854], ["O", 0.2118, 0.7655, 0.6943], ["O", 0.9378, 0.0946, 0.6628], ["Tm", 0.1011, 0.3264, 0.883], ["O", 0.4429, 0.2533, 0.6077], ["Nb", 0.9838, 0.8084, 0.812], ["O", 0.8774, 0.7929, 0.8677], ["Tm", 0.2378, 0.9752, 0.8571], ["O", 0.49, 0.4714, 0.6371], ["Nb", 0.3692, 0.1915, 0.7998], ["Tm", 0.5601, 0.0171, 0.8872], ["O", 0.2528, 0.7867, 0.8845], ["O", 0.0131, 0.5, 0.8947], ["O", 0.4485, 0.5114, 0.5365], ["O", 0.7786, 0.5762, 0.9197], ["O", 0.1441, 0.0917, 0.5844], ["O", 0.8479, 0.467, 0.8412], ["Tm", 0.1689, 0.9592, 0.7523], ["O", 0.6961, 0.1172, 0.9632], ["O", 0.4003, 0.3023, 0.8462], ["O", 0.4966, 0.9422, 0.9448], ["O", 0.2724, 0.6439, 0.7839], ["Tm", 0.2831, 0.2246, 0.5813], ["O", 0.6406, 0.7592, 0.8898], ["Nb", 0.8617, 0.4506, 0.9152], ["Tm", 0.6534, 0.242, 0.7356], ["O", 0.9371, 0.3007, 0.5951], ["O", 0.3332, 0.3103, 0.5215], ["Tm", 0.018, 0.2205, 0.5427], ["O", 0.397, 0.6068, 0.8635], ["O", 0.7462, 0.3408, 0.9047], ["Tm", 0.4697, 0.9271, 0.7844], ["O", 0.7743, 0.5235, 0.7538], ["O", 0.8608, 0.4783, 0.6397], ["Tm", 0.6705, 0.4868, 0.6536], ["O", 0.3357, 0.8748, 0.5069], ["O", 0.2636, 0.5621, 0.9337], ["Tm", 0.4496, 0.6154, 0.6], ["Tm", 0.1191, 0.6711, 0.9101], ["Tm", 0.5896, 0.5955, 0.914], ["O", 0.1481, 0.3592, 0.5648], ["O", 0.9986, 0.3177, 0.6833], ["O", 0.0384, 0.7483, 0.6031], ["O", 0.0417, 0.8339, 0.7544], ["O", 0.8705, 0.8642, 0.4925], ["Tm", 0.5015, 0.9449, 0.5739], ["O", 0.0718, 0.9455, 0.8266], ["O", 0.4876, 0.9734, 0.6424], ["O", 0.4784, 0.4373, 0.914], ["O", 0.9009, 0.0899, 0.5281], ["O", 0.7391, 0.8635, 0.7027], ["Nb", 0.3875, 0.8394, 0.9267], ["O", 0.6536, 0.5162, 0.5823], ["O", 0.9225, 0.366, 0.506], ["Nb", 0.3322, 0.4699, 0.8926], ["O", 0.3539, 0.0585, 0.5551], ["O", 0.2548, 0.3409, 0.9202], ["Tm", 0.0943, 0.1536, 0.6839], ["Tm", 0.0776, 0.3993, 0.629], ["O", 0.6465, 0.0497, 0.5884], ["Tm", 0.0522, 0.1568, 0.8104], ["Nb", 0.7185, 0.4891, 0.8089], ["Tm", 0.3383, 0.8998, 0.6696], ["O", 0.5022, 0.1987, 0.9232], ["O", 0.2757, 0.0133, 0.9275], ["O", 0.6533, 0.6572, 0.4987], ["Nb", 0.7205, 0.8038, 0.8443], ["O", 0.1024, 0.8869, 0.526], ["O", 0.9392, 0.0375, 0.9328], ["Tm", 0.383, 0.3604, 0.6748], ["O", 0.0416, 0.0915, 0.7458], ["Tm", 0.7675, 0.7109, 0.7409], ["Tm", 0.5984, 0.7988, 0.6648], ["Tm", 0.2431, 0.459, 0.7726], ["Tm", 0.8374, 0.2485, 0.651], ["O", 0.4743, 0.7419, 0.7955], ["Tm", 0.5798, 0.3176, 0.8704], ["O", 0.345, 0.5009, 0.7182], ["O", 0.1693, 0.1618, 0.8677], ["O", 0.3122, 0.2955, 0.7606], ["O", 0.6845, 0.3147, 0.6169], ["O", 0.8682, 0.4284, 0.9773], ["Tm", 0.4181, 0.6708, 0.7246], ["O", 0.0837, 0.6266, 0.9773], ["O", 0.7167, 0.6715, 0.6375], ["O", 0.621, 0.5985, 0.9829], ["O", 0.6546, 0.3463, 0.7978], ["O", 0.2931, 0.8777, 0.7997], ["O", 0.7582, 0.3589, 0.7005], ["Tm", 0.8152, 0.4226, 0.5674], ["O", 0.7567, 0.9624, 0.8891], ["O", 0.4498, 0.8638, 0.7222], ["Nb", 0.8872, 0.8978, 0.9218], ["O", 0.7073, 0.6778, 0.8087], ["O", 0.0532, 0.3366, 0.8176], ["Tm", 0.7688, 0.0571, 0.8186], ["O", 0.8181, 0.826, 0.5739], ["O", 0.5475, 0.7719, 0.5882], ["O", 0.9323, 0.6688, 0.7851], ["O", 0.0207, 0.8101, 0.9336], ["O", 0.8349, 0.8825, 0.7964], ["O", 0.2245, 0.0237, 0.6933], ["O", 0.4613, 0.7051, 0.9417], ["O", 0.5986, 0.6594, 0.7121], ["O", 0.0745, 0.5059, 0.7538], ["Tm", 0.6991, 0.6879, 0.5657], ["O", 0.4122, 0.7174, 0.6558], ["Tm", 0.9666, 0.7596, 0.5426], ["Tm", 0.9106, 0.4621, 0.7103], ["O", 0.2629, 0.8728, 0.6012], ["O", 0.1357, 0.6093, 0.503], ["Tm", 0.8327, 0.0181, 0.7097], ["O", 0.9065, 0.6542, 0.7007], ["O", 0.8754, 0.6012, 0.5594], ["O", 0.6249, 0.9288, 0.8231], ["O", 0.1345, 0.1222, 0.4997], ["O", 0.829, 0.8589, 0.9761], ["Tm", 0.2591, 0.4819, 0.5343], ["Nb", 0.3441, 0.7269, 0.8275], ["O", 0.4326, 0.8727, 0.8668], ["O", 0.7132, 0.1301, 0.6807], ["O", 0.9636, 0.2829, 0.9275], ["O", 0.2194, 0.2893, 0.6473], ["Tm", 0.5514, 0.3655, 0.5705], ["O", 0.5131, 0.2567, 0.6944], ["O", 0.4914, 0.1215, 0.774], ["Tm", 0.1898, 0.6963, 0.6301], ["Tm", 0.3294, 0.1813, 0.9049], ["Tm", 0.8177, 0.1657, 0.9067], ["O", 0.4005, 0.0812, 0.8528], ["O", 0.2749, 0.5774, 0.5904], ["O", 0.9043, 0.1401, 0.8476]]}, "structure_after_r2scan": {"lattice_angstrom": [[11.81, 0.0, 0.0], [0.0, 11.81, 0.0], [0.0, 0.0, 31.374]], "sites_fractional": [["In", 0.0036, 0.9999, 0.4779], ["In", 0.2657, 0.2275, 0.4718], ["In", 0.015, 0.4999, 0.4729], ["In", 0.2282, 0.7641, 0.476], ["In", 0.4818, 0.9507, 0.4708], ["In", 0.7806, 0.2837, 0.4729], ["In", 0.5341, 0.5445, 0.4783], ["In", 0.7571, 0.7635, 0.4603], ["P", 0.1411, 0.3704, 0.4271], ["P", 0.3925, 0.1128, 0.4251], ["P", 0.1185, 0.8819, 0.4222], ["P", 0.3733, 0.6338, 0.4313], ["P", 0.6264, 0.3895, 0.4281], ["P", 0.8769, 0.1312, 0.4267], ["P", 0.622, 0.874, 0.4158], ["P", 0.886, 0.619, 0.4241], ["In", 0.0035, 0.2525, 0.3784], ["In", 0.2525, 0.0015, 0.3773], ["In", 0.0024, 0.7508, 0.3762], ["In", 0.2561, 0.504, 0.3792], ["In", 0.5073, 0.2555, 0.3789], ["In", 0.7548, 0.0093, 0.3765], ["In", 0.4932, 0.7431, 0.3755], ["In", 0.7513, 0.5009, 0.3769], ["P", 0.125, 0.125, 0.3294], ["P", 0.375, 0.375, 0.3294], ["P", 0.125, 0.625, 0.3294], ["P", 0.375, 0.875, 0.3294], ["P", 0.625, 0.125, 0.3294], ["P", 0.875, 0.375, 0.3294], ["P", 0.625, 0.625, 0.3294], ["P", 0.875, 0.875, 0.3294], ["In", 0.0, 0.0, 0.2823], ["In", 0.25, 0.25, 0.2823], ["In", 0.0, 0.5, 0.2823], ["In", 0.25, 0.75, 0.2823], ["In", 0.5, 0.0, 0.2823], ["In", 0.75, 0.25, 0.2823], ["In", 0.5, 0.5, 0.2823], ["In", 0.75, 0.75, 0.2823], ["P", 0.125, 0.375, 0.2353], ["P", 0.375, 0.125, 0.2353], ["P", 0.125, 0.875, 0.2353], ["P", 0.375, 0.625, 0.2353], ["P", 0.625, 0.375, 0.2353], ["P", 0.875, 0.125, 0.2353], ["P", 0.625, 0.875, 0.2353], ["P", 0.875, 0.625, 0.2353], ["In", 0.0, 0.25, 0.1882], ["In", 0.25, 0.0, 0.1882], ["In", 0.0, 0.75, 0.1882], ["In", 0.25, 0.5, 0.1882], ["In", 0.5, 0.25, 0.1882], ["In", 0.75, 0.0, 0.1882], ["In", 0.5, 0.75, 0.1882], ["In", 0.75, 0.5, 0.1882], ["P", 0.125, 0.125, 0.1412], ["P", 0.375, 0.375, 0.1412], ["P", 0.125, 0.625, 0.1412], ["P", 0.375, 0.875, 0.1412], ["P", 0.625, 0.125, 0.1412], ["P", 0.875, 0.375, 0.1412], ["P", 0.625, 0.625, 0.1412], ["P", 0.875, 0.875, 0.1412], ["In", 0.997, 0.0064, 0.0944], ["In", 0.2539, 0.2478, 0.0901], ["In", 0.0016, 0.4983, 0.0935], ["In", 0.2453, 0.7551, 0.0933], ["In", 0.4939, 0.005, 0.093], ["In", 0.7486, 0.2496, 0.0932], ["In", 0.502, 0.4892, 0.0929], ["In", 0.7439, 0.7565, 0.0962], ["P", 0.1197, 0.3689, 0.0416], ["P", 0.3874, 0.131, 0.0371], ["P", 0.12, 0.8873, 0.0463], ["P", 0.3644, 0.6123, 0.0514], ["P", 0.6196, 0.3582, 0.0419], ["P", 0.8757, 0.1287, 0.0446], ["P", 0.6115, 0.869, 0.0483], ["P", 0.874, 0.6354, 0.0524], ["In", 0.9628, 0.2814, 0.9951], ["In", 0.2679, 0.9828, 0.9985], ["In", 0.9934, 0.7576, 0.0032], ["In", 0.2199, 0.5282, 0.0015], ["In", 0.5534, 0.2061, 0.9832], ["In", 0.7424, 0.9918, 0.0061], ["In", 0.4953, 0.7247, 0.0053], ["In", 0.7391, 0.5176, 0.0108], ["O", 0.6646, 0.1455, 0.8592], ["O", 0.6094, 0.9356, 0.5157], ["Tm", 0.0841, 0.6653, 0.7282], ["Tm", 0.5857, 0.1469, 0.6403], ["Tm", 0.0162, 0.5142, 0.8216], ["O", 0.6965, 0.3268, 0.5272], ["O", 0.0791, 0.686, 0.8448], ["Nb", 0.2279, 0.9714, 0.5558], ["O", 0.0909, 0.5704, 0.6613], ["Tm", 0.7745, 0.9757, 0.5453], ["O", 0.334, 0.8248, 0.9877], ["O", 0.7907, 0.1158, 0.7596], ["O", 0.2408, 0.0797, 0.7889], ["Tm", 0.9064, 0.6577, 0.6355], ["O", 0.2104, 0.4551, 0.8468], ["O", 0.609, 0.4964, 0.852], ["O", 0.2022, 0.7784, 0.696], ["O", 0.9543, 0.0969, 0.6591], ["Tm", 0.0949, 0.3093, 0.8822], ["O", 0.4534, 0.2542, 0.6089], ["Nb", 0.9832, 0.796, 0.8148], ["O", 0.8727, 0.7794, 0.8696], ["Tm", 0.2162, 0.9603, 0.8625], ["O", 0.4979, 0.4725, 0.6407], ["Nb", 0.3649, 0.181, 0.7959], ["Tm", 0.5656, 0.0106, 0.8888], ["O", 0.2485, 0.7768, 0.89], ["O", 0.0088, 0.4883, 0.8952], ["O", 0.4544, 0.5154, 0.5381], ["O", 0.7704, 0.564, 0.9206], ["O", 0.1526, 0.0945, 0.5818], ["O", 0.8455, 0.4617, 0.8399], ["Tm", 0.1912, 0.9361, 0.7451], ["O", 0.6943, 0.1121, 0.9616], ["O", 0.3952, 0.2893, 0.8429], ["O", 0.5082, 0.9296, 0.9454], ["O", 0.2519, 0.6375, 0.7829], ["Tm", 0.2926, 0.2264, 0.583], ["O", 0.6351, 0.7486, 0.8911], ["Nb", 0.8559, 0.4404, 0.9144], ["Tm", 0.6674, 0.235, 0.736], ["O", 0.948, 0.3021, 0.5942], ["O", 0.344, 0.3124, 0.5226], ["Tm", 0.0279, 0.2199, 0.5423], ["O", 0.3843, 0.5929, 0.8636], ["O", 0.7421, 0.3308, 0.9026], ["Tm", 0.4502, 0.9255, 0.7965], ["O", 0.7608, 0.5257, 0.7509], ["O", 0.8722, 0.4772, 0.6399], ["Tm", 0.68, 0.4738, 0.6533], ["O", 0.342, 0.8807, 0.5065], ["O", 0.2572, 0.5423, 0.9348], ["Tm", 0.455, 0.6157, 0.6041], ["Tm", 0.1155, 0.6557, 0.9123], ["Tm", 0.5796, 0.5852, 0.9135], ["O", 0.1572, 0.3603, 0.5649], ["O", 0.0074, 0.3195, 0.6831], ["O", 0.0439, 0.7465, 0.6038], ["O", 0.0516, 0.8244, 0.7607], ["O", 0.8768, 0.8626, 0.4935], ["Tm", 0.5105, 0.9431, 0.5741], ["O", 0.0499, 0.9362, 0.8361], ["O", 0.5087, 0.9677, 0.6449], ["O", 0.4743, 0.4225, 0.912], ["O", 0.911, 0.0875, 0.5279], ["O", 0.7705, 0.8603, 0.6978], ["Nb", 0.39, 0.8355, 0.9271], ["O", 0.6613, 0.5108, 0.5823], ["O", 0.9279, 0.3651, 0.5054], ["Nb", 0.3264, 0.4549, 0.8923], ["O", 0.3649, 0.0598, 0.5559], ["O", 0.251, 0.3225, 0.9183], ["Tm", 0.1056, 0.1557, 0.6846], ["Tm", 0.0866, 0.4042, 0.6295], ["O", 0.6534, 0.0493, 0.5869], ["Tm", 0.0485, 0.1371, 0.8075], ["Nb", 0.7162, 0.4879, 0.8075], ["Tm", 0.3495, 0.9076, 0.6676], ["O", 0.5028, 0.1851, 0.9203], ["O", 0.2809, 0.9984, 0.9299], ["O", 0.6572, 0.6579, 0.4988], ["Nb", 0.717, 0.7932, 0.8462], ["O", 0.1156, 0.8808, 0.5244], ["O", 0.9399, 0.0306, 0.933], ["Tm", 0.3916, 0.3583, 0.6783], ["O", 0.0415, 0.0691, 0.7418], ["Tm", 0.7749, 0.7171, 0.7437], ["Tm", 0.6246, 0.8052, 0.6626], ["Tm", 0.2465, 0.4485, 0.7723], ["Tm", 0.851, 0.2477, 0.6503], ["O", 0.4521, 0.7346, 0.7976], ["Tm", 0.5794, 0.309, 0.8657], ["O", 0.3541, 0.5041, 0.7215], ["O", 0.1659, 0.1447, 0.8667], ["O", 0.314, 0.2854, 0.7543], ["O", 0.6938, 0.3107, 0.6162], ["O", 0.8623, 0.4229, 0.9771], ["Tm", 0.4137, 0.6843, 0.7266], ["O", 0.0883, 0.6242, 0.9807], ["O", 0.7204, 0.6609, 0.6396], ["O", 0.6101, 0.6014, 0.9824], ["O", 0.6559, 0.3416, 0.7964], ["O", 0.2709, 0.8636, 0.8084], ["O", 0.7692, 0.3528, 0.7007], ["Tm", 0.8245, 0.421, 0.5668], ["O", 0.7568, 0.9541, 0.8898], ["O", 0.3874, 0.8802, 0.7336], ["Nb", 0.8885, 0.8905, 0.9221], ["O", 0.7012, 0.6702, 0.8097], ["O", 0.05, 0.3178, 0.8168], ["Tm", 0.7693, 0.0425, 0.8172], ["O", 0.8241, 0.8206, 0.5756], ["O", 0.5567, 0.7697, 0.59], ["O", 0.9322, 0.6551, 0.7873], ["O", 0.0204, 0.8001, 0.9348], ["O", 0.8311, 0.8639, 0.7957], ["O", 0.2315, 0.0284, 0.6878], ["O", 0.4474, 0.6927, 0.9394], ["O", 0.5934, 0.7067, 0.7178], ["O", 0.0765, 0.4923, 0.7545], ["Tm", 0.7057, 0.6822, 0.5657], ["O", 0.4042, 0.7237, 0.6575], ["Tm", 0.9758, 0.7548, 0.5431], ["Tm", 0.9155, 0.4605, 0.7117], ["O", 0.2704, 0.8757, 0.6002], ["O", 0.1349, 0.6132, 0.5048], ["Tm", 0.859, 0.0174, 0.7085], ["O", 0.9132, 0.6506, 0.7035], ["O", 0.882, 0.5985, 0.5584], ["O", 0.622, 0.9186, 0.8245], ["O", 0.1431, 0.1206, 0.498], ["O", 0.828, 0.8545, 0.9762], ["Tm", 0.2648, 0.4858, 0.5352], ["Nb", 0.3217, 0.713, 0.8288], ["O", 0.4327, 0.8653, 0.8689], ["O", 0.7296, 0.1272, 0.6802], ["O", 0.9564, 0.2753, 0.9278], ["O", 0.2292, 0.293, 0.6476], ["Tm", 0.557, 0.3638, 0.5688], ["O", 0.5278, 0.2563, 0.6948], ["O", 0.4919, 0.1145, 0.7739], ["Tm", 0.1963, 0.7008, 0.6326], ["Tm", 0.3301, 0.167, 0.9015], ["Tm", 0.8168, 0.1559, 0.9055], ["O", 0.3945, 0.0637, 0.849], ["O", 0.2798, 0.5784, 0.5921], ["O", 0.9028, 0.1288, 0.847]]}, "definitions": "The barrier for holes is the channel's valence edge less the insulator's, and that for electrons is the insulator's conduction edge less the channel's. By our own rule, the glass's valence edge passes over one filled level for every 20 anions, which in oxides usually puts it 0.2 to 0.7 eV under the highest, and with nitrogen can put it further. Its conduction edge passes over up to as many empty levels that are spread over fewer than ten atoms.", "run_times": ["r²SCAN and HSE06 on the channel's crystal in our DFT code (8 atoms): 28 s on 16 vCPUs (AMD EPYC).", "melt, quench and vibrations of the glass with PET-MAD, 6 runs (97 atoms): 1,325 to 2,399 s each on 4 vCPUs (AMD EPYC, Intel Xeon).", "r²SCAN relaxation of the glass in our DFT code, 6 runs (97 atoms): 447 to 767 s each on 16 vCPUs (AMD EPYC, Intel Xeon).", "levels of the glass in our DFT code, once with HSE06 and twice with dielectric-dependent PBE0, 6 runs (97 atoms): 225 to 471 s each on 16 vCPUs (AMD EPYC, Intel Xeon).", "melt and quench of the insulator on the channel with PET-MAD, 10 runs (235 atoms): 542 to 2,800 s each on 16 vCPUs (AMD EPYC, Intel Xeon).", "r²SCAN relaxation of the stack in our DFT code, 10 runs (235 atoms): 263 to 876 s each on 16 vCPUs (AMD EPYC, Intel Xeon)."]}